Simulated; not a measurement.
{"formula": "AgCrHfSe4", "space_group": "Imma", "property": "magnetocrystalline anisotropy and orbital moments", "method": {"name": "r²SCAN with spin–orbit coupling, in the projected form, by second variation, without the spins' canting", "program": "dft", "known_error": "On insulators with first-row d³ or high-spin d⁵ ions in our tests, it missed the measured anisotropy by up to 0.35 meV per magnetic atom. On eight of those in the DFT code, second variation missed by up to 0.13 meV, which was half of that crystal's measured value, and gave the wrong sign for one with a tiny anisotropy. r²SCAN has no unique form for spins that can tilt. On 60 random magnets with small cells, in the DFT code but with older PAW data and coarser k-meshes, the spin–orbit part in its multicollinear form, which we trust less, differed from the projected form's by a median of 21%, and had the other sign for 6."}, "notes": ["In the calculated order, spins are parallel out to 3.88 Å, and opposed in all of the Cr–Cr pairs at 6.71 Å and in 4/5 at 7.75 Å. The real crystal's pattern can be another.", "With so heavy an element, second variation can be a third off a self-consistent result.", "The anisotropy is for 0 K, and includes the dipolar energy. We haven't tested the orbital moments against measurements.", "An element's sites are numbered as they come in the structure.", "The remaining notes are on the crystal's structure and ground state.", "With spin–orbit coupling a gap in r²SCAN is usually too narrow, so it needn't be nearer the real one than the gap without.", "r²SCAN can choose the wrong magnetic order, or give one to a crystal that really has none."], "caution": "Some of these results are doubtful; see the notes after them.", "values": {"anisotropy_constant_MJ_per_m3": 0.0036, "anisotropy_energy_meV_per_magnetic_atom": 0.0037, "easy_axis": "b", "hard_axis": "c", "direction_is_clear_of_the_known_error": false, "orbital_moments_μB": {"spins along b": {"Cr": -0.001, "Se1": 0.002}, "spins along a": {"Cr": -0.002, "Se1": 0.001}}}, "structure": {"cell": {"a": 7.758, "b": 7.788, "c": 10.927}, "sites": [["Ag", "4e", 0, 0.25, 0.6349], ["Cr", "4c", 0.25, 0.25, 0.25], ["Hf", "4a", 0, 0, 0], ["Se", "8h", 0, 0.0323, 0.2433], ["Se", "8i", 0.2365, 0.25, 0.0128]], "relaxed_in": "r²SCAN", "starting_structure": "a calculated one, made by putting other elements into a structure from the Materials Project or the Crystallography Open Database and relaxing it with the learned potential PET-OMat"}, "ground_state": {"method": "r²SCAN", "program": "dft", "energy_above_hull_meV_per_atom": 10, "magnetic_order": "antiferromagnetic"}, "notes_on_the_results": {"notes": ["Spin–orbit coupling is added to the collinear state by second variation. In r²SCAN the spin moments within atomic spheres are Cr ±2.95, Se1 ±0.06, Se2 ±0.03 μB. Without spin–orbit coupling, and on a rough k-mesh, the gap is about 0.8 eV.", "The easiest direction comes out as b. Spins along a cost 0.0037 meV per magnetic atom more, and along c, the hardest, 0.0811. The barrier between the first two is K = 0.0036 MJ/m³, to within about 0.0004 from the k-points and their smearing. K is less than semilocal functionals usually miss by in an insulator, so which direction is easier isn't settled.", "In meV per magnetic atom, the energy along a less that along b is made of +0.0303 from spin–orbit coupling in second variation and −0.0266 from the dipolar fields between the atoms (without a sample's shape). Half the change in each element's spin–orbit energy is Ag −0.0152, Cr +0.0116, Hf +0.0034, Se +0.0298. That splits what two elements cause together equally between them, and would add up to the first part if second order were exact.", "Orbital moments are means over a site's atoms, projected on orthogonalised (Löwdin) atomic orbitals, in second variation, and positive where parallel to the atom's spin.", "The dipolar part is summed over the spin density of the run without spin–orbit coupling. It leaves out each atom's field on itself, taking an atom to be all the points that lie nearest to it. With touching spheres as the atoms, it would be −0.0250 meV per magnetic atom, in place of −0.0266.", "In its projected form, r²SCAN sees the spin density only along the direction that is being tested, so a tilt of the spins away from that direction has no exchange field. Symmetry lets the spins cant when they lie along some of these directions. The projected form leaves out the energy of that canting, which can exceed the whole anisotropy, and reverse its sign. Second variation in the multicollinear form, which includes canting but can also give an ion a false anisotropy, above all one of spin ½, would make the whole energy along a less that along b −0.0064 meV per magnetic atom, in place of +0.0037, and a the easiest direction.", "The finest k-mesh has 192 points, with a smearing of 0.05 eV. The directions are compared by their free energies at that smearing. The PAW data and the cutoff, of 528 eV, are the defaults of the DFT code.", "The remaining notes are on the crystal's structure and ground state.", "The ground state's band edges weren't searched for again with spin–orbit coupling, so its gap with that may be too wide.", "Without a U, the gap in r²SCAN of a compound with moments on an open d shell can be several times too narrow."]}, "run_times": {"this_property": ["r²SCAN single point (28 atoms, 24 k-points, spin-polarised): 23 s on 16 vCPUs (Intel Xeon).", "NumPy and SciPy, dipolar sum over the spin density: 14 s on 16 vCPUs (Intel Xeon).", "r²SCAN single point with force-theorem magnetic anisotropy, continued from the converged state, 3 runs (28 atoms, 24 k-points, spin-polarised): from 82 s to 4.3 min (192-point k-mesh for the non-self-consistent bands) on 16 vCPUs (Intel Xeon), summing to 9.1 min.", "Together these used 2.6 vCPU-hours."]}}